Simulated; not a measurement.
{"formula": "AgRhMo2O8", "space_group": "P-3m1", "property": "Bader charges", "method": {"name": "r²SCAN, with Bader's analysis of the density", "program": "our DFT code", "known_error": "In our tests on over 100 crystals, our DFT code's and VASP's mean charges of an element differed by 0.01 e in the median, and by about 0.3 e at most, in perchlorates, where our DFT code's match a calculation with all the electrons."}, "notes": ["Sites are numbered by element in the order of the structure's list, and are given only where an element's atoms differ by 0.05 e or more.", "A Bader charge is not an oxidation state: in a salt it's usually smaller, and in an alloy it also counts how the atoms share the space.", "Our own script averages the atoms' charges, and gives any maximum of the density on a bond between two like atoms of a non-metal or metalloid to those atoms.", "The remaining notes are on the crystal's structure and ground state.", "r²SCAN puts Cu's and Ag's filled d levels too high, so such a compound's gap is typically 0.8 to 1.5 eV too narrow, and can close."], "structure": {"cell": {"a": 5.683, "c": 6.39}, "sites": [["Ag", "1a", 0, 0, 0], ["Rh", "1b", 0, 0, 0.5], ["Mo", "2d", "1/3", "2/3", 0.2257], ["O", "2d", "1/3", "2/3", 0.9572], ["O", "6i", 0.1607, 0.8393, 0.3119]], "relaxed_in": "r²SCAN", "starting_structure": "a calculated one from the Alexandria database"}, "values": {"mean_charges_e": {"Ag": 0.77, "Rh": 1.64, "Mo": 2.72, "O": -0.98}, "charges_of_unlike_sites_e": {"O1": -0.92, "O2": -1.0}, "mean_basin_volumes_Å3": {"Ag": 18.5, "Rh": 11.4, "Mo": 11.2, "O": 15.5}}, "ground_state": {"method": "r²SCAN", "program": "our DFT code", "energy_above_hull_meV_per_atom": 49, "magnetic_order": "none"}, "run_times": {"this_property": ["Our DFT code, r²SCAN single point with Bader charges (12 atoms, 288 k-points): 14 s on 4 vCPUs (AMD EPYC)."]}}